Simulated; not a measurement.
{"formula": "Cs3TaSe4", "space_group": "Pnma", "property": "refractive index and optical absorption", "method": {"name": "r²SCAN+rVV10 by independent particles, moved to HSE06's gap, without excitons, local fields, phonons or spin–orbit coupling", "program": "dft", "known_error": "In our tests on 54 crystals with direct gaps over 1.2 eV, it missed the refractive index measured below the gap by 3% on average, while Abbe numbers were about a quarter too high, and absorption near the edge was often only half the measured."}, "notes": ["The onsets share the error of HSE06's gap. In our tests on 150 semiconductors to which it gave 1 to 4 eV, HSE06 missed the measured gap by 0.3 eV on average, and was up to about 1 eV too narrow in ionic ones.", "The remaining notes are on the crystal's structure and ground state.", "The gap in r²SCAN+rVV10 is typically 20 to 30% too narrow, by our tests."], "caution": "Some of these results are doubtful; see the notes after them.", "values": {"refractive_index_at_long_wavelengths": 2.08, "electronic_permittivity": 4.35, "refractive_index_at_589_nm": 2.21, "refractive_index_at_589_nm_by_polarisation": {"along a": 2.2, "along b": 2.22, "along c": 2.21}, "birefringence_at_long_wavelengths": 0.014, "birefringence_at_589_nm": 0.018, "abbe_number": 11, "onset_of_direct_absorption_at_1_per_μm_eV": 3.42, "onset_above_band_gap_eV": 0.11, "onset_of_direct_absorption_at_10_per_μm_eV": 3.58, "direct_absorption_at_589_nm_per_μm": 0, "efficiency_of_an_ideal_solar_cell_0.5_μm_thick_by_direct_absorption_percent": 1.6}, "structure": {"cell": {"a": 10.24, "b": 11.835, "c": 10.239}, "sites": [["Cs", "4c", 0.1452, 0.25, 0.093], ["Cs", "8d", 0.0461, 0.5397, 0.2931], ["Ta", "4c", 0.2203, 0.25, 0.5201], ["Se", "4c", 0.0033, 0.25, 0.4305], ["Se", "4c", 0.2059, 0.25, 0.7531], ["Se", "8d", 0.1675, 0.5825, 0.9527]], "relaxed_in": "r²SCAN+rVV10", "starting_structure": "a calculated one from the Open Quantum Materials Database"}, "ground_state": {"method": "r²SCAN+rVV10", "program": "dft", "energy_above_hull_meV_per_atom": 0, "magnetic_order": "none"}, "notes_on_the_results": {"notes": ["Every transition is moved up by 0.55 eV, which makes the least direct gap 3.31 eV, as in HSE06. That is also its band gap.", "The transition across r²SCAN+rVV10's least direct gap, at Γ, is forbidden or nearly so: its Kane energy 2|p|²/m is under 0.01 eV. The first transition at that point whose mean Kane energy is 1 eV or more lies 0.41 eV higher.", "The polarisations' onsets lie close together: their spread, from where one reaches 1 per μm to where all do, is 0.04 eV.", "Up to 10 eV, the mean ε₂, smoothed by 0.1 eV, has peaks of 6.4 at 3.9 eV, 5.6 at 4.6 eV, 3.6 at 5.8 eV and 6.0 at 7.2 eV.", "Spin–orbit coupling, which is left out, narrows the least direct gap by 0.05 eV, and may move the onsets by as much."]}, "run_times": {"this_property": ["HSE06 single point with band energies (32 atoms, 4 k-points, bands at 4 k-points): 43 s on 32 vCPUs (AMD EPYC).", "r²SCAN+rVV10 single point with independent-particle optics (32 atoms, 3×3×3 k-mesh, 435 bands, k·p interpolation between the k-points): 87 s on 16 vCPUs (AMD EPYC).", "r²SCAN+rVV10 single point with independent-particle optics (32 atoms, 3×3×3 k-mesh, 1 k-point for the optics, 101 empty bands): 56 s on 16 vCPUs (AMD EPYC).", "Together these used 61 vCPU-minutes."]}}